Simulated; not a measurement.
{"formula": "Ce2Ni5B4", "space_group": "C2/m", "property": "magnetic ground state among collinear orders", "method": {"name": "r²SCAN", "program": "dft", "known_error": "On compounds of Ce, Yb and the actinides in our tests, it told rightly whether a magnet has a net moment or is an antiferromagnet in 29 of 41, and gave moments to 30 of 43 that have no magnetic order."}, "notes": ["The moments are spins alone, and a site's is that within a sphere whose radius is about 0.4 of its atom's shortest bond.", "A label such as Ni2 counts that element's sites, in the structure's order.", "r²SCAN leaves the 4f electron of trivalent Ce at the Fermi level, which can make an insulator a metal. A partly filled 4f shell has several states in r²SCAN, and a calculation can end in one that is up to 0.1 eV per atom above the lowest.", "r²SCAN can give a metal moments that are too large, or that the real one lacks, and can choose the wrong order.", "The moment on Ce is the spin alone, without the orbital moment, which opposes the spin and is usually larger."], "caution": "Some of these results are doubtful; see the notes after them.", "structure": {"cell": {"a": 9.653, "b": 5.097, "c": 6.603, "beta": 124.32}, "sites": [["Ce", "4i", 0.268, 0, 0.8472], ["Ni", "2a", 0, 0, 0], ["Ni", "8j", 0.0789, 0.2552, 0.374], ["B", "4i", 0.2217, 0, 0.334], ["B", "4i", 0.4037, 0, 0.3571]], "relaxed_in": "r²SCAN", "starting_structure": "a calculated one from the Materials Project"}, "values": {"magnetic_order": "antiferromagnetic", "kind_of_order_is_decided_in_this_method": true, "net_moment_μB_per_formula_unit": 0.0, "site_moments_μB": {"Ce": [0.64, -0.64], "Ni2": [0.05, -0.05]}, "list_of_orders": [{"order": "the ground state's order (spins opposed in none of the Ce–Ce pairs at 3.41 Å, all at 3.71 Å and all at 4.60 Å)", "energy_meV_per_magnetic_atom": -22}, {"order": "spins opposed in half of the Ce–Ce pairs at 3.41 Å, all at 3.71 Å and none at 4.60 Å", "energy_meV_per_magnetic_atom": -17.6}, {"order": "spins opposed in all of the Ce–Ce pairs at 3.41 Å, all at 3.71 Å and all at 4.60 Å", "energy_meV_per_magnetic_atom": -16.5}, {"order": "spins opposed in half of the Ce–Ce pairs at 3.41 Å, none at 3.71 Å and all at 4.60 Å", "energy_meV_per_magnetic_atom": -15.9}, {"order": "parallel spins", "energy_meV_per_magnetic_atom": 0}]}, "ground_state": {"method": "r²SCAN", "program": "dft", "energy_above_hull_meV_per_atom": 14}, "notes_on_the_results": {"notes": ["By their coarse meshes of k-points, the list's energies can be several meV off.", "Spins are parallel out to 3.39 Å, and opposed in all of the Ce–Ce pairs at 3.73 Å and in all at 4.59 Å. The spins form alternating (100) layers, 4.0 Å apart.", "This is the lowest state found from 13 collinear starts. The list's distances and energies, per Ce, are from rougher runs with fewer k-points, on the structure relaxed from parallel spins. With the two compared states relaxed and with the full k-points, this state lies 21 meV per Ce below parallel spins. The list leaves out further states, from −13.5 up."]}}